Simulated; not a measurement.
{"formula": "Ba7Ir12B12", "space_group": "R-3m", "property": "vacancy", "of": {"defect": "B vacancy", "site": ["B", "18f", 0.4404, 0, 0], "charge": 0}, "method": {"name": "r²SCAN supercell, relaxed in a fixed cell", "program": "dft", "known_error": "In 25 pure metals the vacancy's energy was 0.3 eV from the measured one on average and up to 1.1 eV off; no alloy or metallic compound was checked, and of magnetic compounds only two oxides, whose O vacancies were 0.3 and 0.9 eV too high."}, "notes": ["It is in a ferromagnetic supercell of 62 atoms that repeats every 10.5 Å.", "In the compound the chemical potential of B is at most its element's, and wherever it is lower, the vacancy costs less by as much.", "An element's sites are numbered in the order in which the structure lists them.", "The values leave out spin–orbit coupling.", "The remaining notes are on the crystal's structure and ground state.", "r²SCAN can give a metal moments that are too large, or that the real one lacks, and can choose the wrong order."], "caution": "The crystal's structure or ground state is in some doubt; see the notes after the results.", "values": {"formation_energy_with_its_atom_put_in_its_element_eV": 2.0, "the_same_with_no_atom_moved_eV": 2.43, "element_as": "α-rhombohedral B (space group R-3m)", "change_of_net_moment_muB": 0.0}, "structure": {"cell": {"a": 15.334, "c": 8.385}, "sites": [["Ba", "3a", 0, 0, 0], ["Ba", "18h", 0.1014, 0.8986, 0.6909], ["Ir", "18g", 0.3305, 0, 0.5], ["Ir", "18h", 0.1266, 0.8734, 0.1378], ["B", "18f", 0.2272, 0, 0], ["B", "18f", 0.4404, 0, 0]], "relaxed_in": "r²SCAN", "starting_structure": "a measured one from the Crystallography Open Database"}, "ground_state": {"method": "r²SCAN", "program": "dft", "energy_above_hull_meV_per_atom": 0, "magnetic_order": "ferromagnetic", "kind_of_order_is_decided_in_this_method": false}, "notes_on_the_results": {"notes": ["Of the sites that DFT relaxed, the cheapest is B2.", "Relaxing moves the nearest atoms: 1 B by 0.12 Å outwards; 4 Ir by between 0.12 Å inwards and 0.08 Å outwards.", "A learned potential (PET-OMat) gave DFT its first guesses, and found no other low minimum by pushing the atoms around this vacancy. Also relaxed: B1, 0.60 eV higher (its largest move is Ba's 0.10 Å). That comparison is only on the relaxation's coarser k-points.", "The remaining notes are on the crystal's structure and ground state.", "The magnetic order is undecided, since no order with opposed spins was tried."]}, "run_times": {"this_property": ["The learned potential PET-OMat, relaxations of a supercell with a vacancy (61 atoms, 2 defect positions): 41 s on 16 vCPUs (AMD EPYC).", "r²SCAN relaxation in a fixed cell, 3 runs (3×3×3 k-mesh, spin-polarised): from 3.0 min (62 atoms, 5 steps) to 3.3 min (61 atoms, 6 steps) on 16 vCPUs (AMD EPYC), summing to 9.4 min.", "r²SCAN single point, 5 runs (spin-polarised): from 30 s (31 atoms, 54 k-points) to 7.6 min (61 atoms, 128 k-points) on 16 vCPUs (AMD EPYC), summing to 13 min.", "Together these used 6.3 vCPU-hours.", "Its runs, timed or not, include those on the perfect crystal, but not any shared ones behind its element's energy."]}}